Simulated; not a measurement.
{"formula": "CaYMgZn", "space_group": "P4mm", "property": "plasma frequency and Fermi velocity", "method": {"name": "r²SCAN", "program": "The DFT code and BoltzTraP2 26.3.1", "known_error": "In our tests on 28 metals, its plasma frequencies missed the measured ones by 13% in the median and were mostly too high, most of all in the magnets Fe and FeSn, at 1.7 and 2.6 times the measured."}, "notes": ["BoltzTraP2 interpolated the bands from 455 irreducible k-points. The sums over the Fermi surface are at 300 K, without spin–orbit coupling. The plasma frequency is Drude's, unscreened. All electrons are taken to have one mean free path λ, which isn't calculated. Correlations that make electrons heavier are left out.", "These are the figures of the magnetic order that is given, and can change much with that order."], "caution": "The crystal's structure or ground state is in some doubt; see the notes after the results.", "values": {"plasma_frequency_eV": 3.94, "rms_fermi_velocity_1e5_m_per_s": 4.86, "resistivity_times_mean_free_path_1e-16_ohm_m2": 16.6, "lowest_plasma_frequency_eV": 3.86, "highest_plasma_frequency_eV": 3.97, "resistivity_times_mean_free_path_along_best_axis_1e-16_ohm_m2": 16.0, "resistivity_times_mean_free_path_along_worst_axis_1e-16_ohm_m2": 16.8, "spin_polarisation_of_current_percent": -12}, "structure": {"cell": {"a": 3.685, "c": 7.752}, "sites": [["Ca", "1a", 0, 0, 0], ["Y", "1a", 0, 0, 0.4476], ["Mg", "1b", 0.5, 0.5, 0.7125], ["Zn", "1b", 0.5, 0.5, 0.2423]], "relaxed_in": "r²SCAN", "starting_structure": "a calculated one from the Alexandria database"}, "ground_state": {"method": "r²SCAN", "program": "dft", "energy_above_hull_meV_per_atom": 41, "magnetic_order": "ferromagnetic", "kind_of_order_is_decided_in_this_method": false}, "notes_on_the_results": {"notes": ["The plasma frequency is 3.97 eV in the ab plane and 3.86 along c, with a root mean square of 3.94.", "The resistivity times λ is 16.8 × 10⁻¹⁶ Ω m² in the ab plane and 16.0 along c, with a harmonic mean of 16.6.", "The mean plasma frequency is 2.61 eV for the majority spin and 2.94 eV for the minority spin, which add in squares. In these sums the two spins have 0.32 and 0.34 states per eV and atom, with root-mean-square velocities of 4.60 and 5.09 × 10⁵ m/s. With one relaxation time, the current's spin polarisation is 12%, in favour of the minority spin.", "The remaining notes are on the crystal's structure and ground state.", "The magnetic order is undecided, since the lowest states are too close to rank with confidence. DFT often gives a metal weak moments that the real one lacks, so this one's may not be real."]}, "run_times": {"this_property": ["r²SCAN single point with band energies, 5 runs (4 atoms, 1,944 k-points, spin-polarised): from 26 s (bands at 192 k-points) to 38 s (bands at 320 k-points) on 16 vCPUs, summing to 2.5 min.", "BoltzTraP2, band interpolation and Boltzmann transport, 3 runs (4 atoms): from 9 s (9 bands, 455 irreducible k-points) to 10 s (9 bands, 192 irreducible k-points) on 4 vCPUs (Intel Xeon), summing to 29 s.", "Together these used 43 vCPU-minutes."]}}